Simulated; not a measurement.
{"formula": "K3AuO2", "space_group": "P4_2/mnm", "property": "relaxed structure and formation energy", "method": {"name": "r²SCAN", "program": "dft", "known_error": "On oxides and halides in our tests, it missed measured formation enthalpies by 0.07 eV per atom and volumes by 1% on average. Its competing phases and elements may have used any of our builds. Put on one zero, their energies agreed within 0.13 meV per atom in nine of ten, but about one magnetic run in fifty ended in another state."}, "notes": ["A learned potential took the relaxation's first steps, and DFT finished it. No distortion of lower symmetry was looked for, except any that an order of spins or orbitals brings, so the crystal may be unstable against one.", "The values with spin–orbit coupling rest on a further run, with no atom moved. All the others leave it out.", "The hull is built from a list of measured and predicted phases of these elements, in the same method. Most of those were relaxed by a learned potential and then loosely by DFT, which in a few left the potential's cell as it was.", "In our tests the cohesive energies of 22 transition metals missed by 0.4 eV per atom on average, and a compound carries its elements' errors in proportion.", "A label such as K1 counts that element's sites, in the structure's order.", "The formation energy is relative to bcc K, fcc Au and O₂ molecules.", "In our tests on compounds of Rh, Ir, Pd, Pt or Au with oxygen or a halogen, the gap in r²SCAN was typically 30 to 50% narrower than HSE06's, which may itself be too wide.", "With spin–orbit coupling a gap in r²SCAN is usually too narrow, so it needn't be nearer the real one than the gap without."], "values": {"formation_energy_eV_per_atom": -1.153, "energy_above_hull_meV_per_atom": 12, "cohesive_energy_eV_per_atom": 3.1, "band_gap_eV": 2.62, "gap_is_direct": false, "least_direct_gap_eV": 2.66, "density_g_per_cm3": 4.3, "volume_Å3_per_atom": 22.31, "magnetic_order": "none", "formation_energy_with_spin_orbit_eV_per_atom": -1.153, "band_gap_with_spin_orbit_eV": 2.48, "least_direct_gap_with_spin_orbit_eV": 2.51, "dimensions_of_bonding": 3, "is_polar": false, "nearest_neighbours_Å": {"Au–O": 1.99, "K–O": 2.44}, "neighbours": {"K1": "2 O at 2.44 Å (180° apart)", "K2": "4 O at 2.80 Å [KO₄ tetrahedron, angles 105 to 112°]", "Au": "2 O at 1.99 Å (180° apart)", "O": "1 Au at 1.99 Å and 5 K (1 at 2.44 and 4 at 2.80 Å) [OAuK₅ octahedron, uneven bonds, angles 75 to 104°]"}, "shortest_distances_of_other_pairs_Å": {"K–K": 3.42, "K–Au": 3.42}, "lowest_mixture_of_other_formulas": [{"formula": "K2O", "space_group": "Fm-3m", "share_of_atoms": 0.5, "formation_energy_eV_per_atom": -1.167, "structure_is_from": "the Materials Project"}, {"formula": "KAuO", "space_group": "I4/mmm", "share_of_atoms": 0.5, "formation_energy_eV_per_atom": -0.96, "structure_is_by_analogy": true}], "energy_above_that_mixture_meV_per_atom": -89}, "structure": {"cell": {"a": 6.26, "c": 6.83}, "sites": [["K", "2a", 0, 0, 0], ["K", "4d", 0, 0.5, 0.25], ["Au", "2b", 0, 0, 0.5], ["O", "4f", 0.2751, 0.2751, 0]], "relaxed_in": "r²SCAN", "before_relaxation": {"source": "a calculated one from the Open Quantum Materials Database", "space_group": "P4_2/mnm", "cell": {"a": 6.294, "c": 6.898}, "sites": [["K", "2a", 0, 0, 0], ["K", "4d", 0, 0.5, 0.25], ["Au", "2b", 0, 0, 0.5], ["O", "4f", 0.2737, 0.2737, 0]]}}, "notes_on_the_results": {"notes": ["The crystal lies 12 meV per atom above another structure of this formula, one built by analogy with a form of K₃CuO₂, in space group P4_12_12. That structure has a formation energy of −1.164 eV per atom and 21.4 Å³ per atom, and is listed with 48 atoms in its primitive cell. On its own mesh of k-points, that structure's gap is 2.5 eV in r²SCAN.", "No moments survive from a start with parallel spins.", "The band gap is indirect, from a point near k = (0.21, 0.17, 0.5) to a point near k = (0.21, 0.21, 0). The least direct gap lies at a point near k = (0.2, 0.2, 0). Here k is in the reciprocal axes of the conventional cell."]}, "run_times": {"relaxation_and_ground_state": ["The learned potential PET-MAD, first guess at the structure, which DFT may not use (12 atoms): 12 s on 4 vCPUs (AMD EPYC).", "r²SCAN single point, 3 runs (12 atoms): from 5 s (36 k-points) to 10 s (150 k-points) on 4 vCPUs (AMD EPYC), summing to 24 s.", "r²SCAN relaxation (12 atoms, 36 k-points, 5 steps): 26 s on 4 vCPUs (Intel Xeon).", "r²SCAN single point with band energies, 2 runs (12 atoms, 36 k-points): 9 s (bands at 34 k-points) and 11 s (bands at 44 k-points) on 4 vCPUs (AMD EPYC).", "r²SCAN+SOC single point with band energies, 2 runs (12 atoms, 36 k-points): 6 s (with a search for the band edges over many further k-points) and 10 s (bands at 14 k-points) on 16 vCPUs (AMD EPYC).", "Together these used 9.7 vCPU-minutes."]}}